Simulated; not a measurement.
{"formula": "Ru2GeSi", "space_group": "P4/mmm", "property": "Bader charges", "method": {"name": "r²SCAN, with Bader's analysis of the density", "program": "our DFT code", "known_error": "In our tests on over 100 crystals, our DFT code's and VASP's mean charges of an element differed by 0.01 e in the median, and by about 0.3 e at most, in perchlorates, where our DFT code's match a calculation with all the electrons."}, "notes": ["A Bader charge is not an oxidation state: in a salt it's usually smaller, and in an alloy it also counts how the atoms share the space.", "Our own script averages the atoms' charges, and gives any maximum of the density on a bond between two like atoms of a non-metal or metalloid to those atoms.", "Electrons between the atoms, as in an electride, count as an atom's unless the density has a maximum there."], "structure": {"cell": {"a": 4.191, "c": 2.962}, "sites": [["Ru", "2e", 0, 0.5, 0.5], ["Ge", "1a", 0, 0, 0], ["Si", "1c", 0.5, 0.5, 0]], "relaxed_in": "r²SCAN", "starting_structure": "a calculated one from the Alexandria database"}, "values": {"mean_charges_e": {"Ru": -0.54, "Ge": 0.44, "Si": 0.63}, "mean_basin_volumes_Å3": {"Ru": 15.1, "Ge": 11.4, "Si": 10.5}}, "ground_state": {"method": "r²SCAN", "program": "our DFT code", "energy_above_hull_meV_per_atom": 61, "magnetic_order": "none"}, "run_times": {"this_property": ["Our DFT code, r²SCAN single point with Bader charges (4 atoms, 3,872 k-points): 23 s on 4 vCPUs (Intel Xeon)."]}}